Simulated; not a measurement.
{"formula": "LaNi2P2", "space_group": "P4/nmm", "property": "optical response and colour of a metal", "method": {"name": "r²SCAN", "program": "dft", "known_error": "In our tests on 21 metals, its reflectance near 633 nm missed the measured one by 4 percentage points in the median, but by 19 to 28 in copper, TiN and AuAl₂, and in an earlier test by 38 in VN."}, "notes": ["The spectrum is that of independent particles, without local fields or spin–orbit coupling. The free electrons' damping isn't calculated, but taken as 0.1 eV. The transitions between bands are smeared by 0.1 eV, and their lifetimes, which would smooth peaks and dips, are left out.", "A reflectance is a flat surface's at normal incidence, and the colour is that of its mirror reflection in daylight. They and ε are means over polarisations. The film is free-standing and has that mean ε, and the sunlight is AM1.5G. The sphere is far smaller than the wavelength, and a value for a range is a mean over photon energy.", "r²SCAN misplaces the f levels of La, so the transitions from or to them are unreliable.", "The lowest plasmon is taken as the first energy at which ε₁ rises through zero with an ε₂ under 2, or under 5 if that zero is sharp. The strongest peak of energy loss can lie far higher. Over 8 eV ε₁ often grazes zero, so the plasmon can be many eV wide, and another zero could have counted. Its energy hasn't been tested against measurement."], "values": {"unscreened_plasma_energy_of_free_electrons_eV": 3.72, "least_unscreened_plasma_energy_over_polarisations_eV": 2.77, "polarisation_of_plasmon_and_onset": "across c", "lowest_plasmon_eV": 16.43, "interband_onset_eV": null, "reflectance_percent": {"450 nm": 45, "550 nm": 44, "633 nm": 48, "650 nm": 49}, "permittivity_at_633_nm": {"ε1": 1.6, "ε2": 16}, "interband_ε2": {"0.5 eV": 43, "0.75 eV": 45, "1 eV": 28, "1.25 eV": 17, "1.5 eV": 15, "2 eV": 15, "3 eV": 11, "5 eV": 11}, "colour_CIELAB": {"L*": 73, "a*": 2, "b*": 1, "C*": 2}, "sunlight_absorbed_by_an_opaque_piece_percent": 48, "daylight_through_a_10_nm_film_percent": 31, "width_of_hyperbolic_range_eV": 0.0, "absorption_of_a_small_sphere_in_water_um2_per_um3": {"400 to 700 nm": 16, "700 to 1350 nm": 7.3}, "mean_interband_ε2_from_800_to_2500_nm": 30}, "structure": {"origin_choice": 2, "cell": {"a": 4.093, "c": 9.209}, "sites": [["La", "2c", 0.25, 0.25, 0.2507], ["Ni", "2a", 0.75, 0.25, 0], ["Ni", "2c", 0.25, 0.25, 0.6098], ["P", "2b", 0.75, 0.25, 0.5], ["P", "2c", 0.25, 0.25, 0.8737]], "relaxed_in": "r²SCAN", "starting_structure": "a calculated one from the Alexandria database"}, "ground_state": {"method": "r²SCAN", "program": "dft", "energy_above_hull_meV_per_atom": 9, "magnetic_order": "none"}, "notes_on_the_results": {"notes": ["The free electrons' plasma energy is 3.72 eV (4.1 across c and 2.8 along c). The plasmon is given for light polarised across c, where the crystal conducts best. That polarisation's ε₁ first rises through zero at 1.46 eV, but with an ε₂ of 16 that is too damped to count as a plasmon. The lowest zero that is sharp, or has little loss, is the plasmon at 16.43 eV.", "Up to 8 eV, the mean ε₂ of the transitions between bands has local peaks of 11 at 4.7 eV and 9.4 at 6.6 eV. For light polarised across c, the ε₂ of the transitions between bands is already over 1 at 0.3 eV, the lowest energy that is looked at, so no onset is given. A clear window, in which it stays under 1 just above the plasmon, is looked for only where the plasmon lies under 5 eV.", "At 633 nm, by axis, ε is 0.14 + 19i across c and 4.4 + 12i along c. Depending on the polarisation, it reflects 52% across c and 40% along c, a contrast of 12 points.", "The absorption of a small sphere of it in water has no strong, clear peak between 0.5 and 5 eV, but rises to 45 μm² per μm³ by 5 eV. The sphere's plasmon needs ε₁ near −3.5 and a small ε₂.", "From 5.32 eV to 5.86 eV, ε₁ is negative for one polarisation and positive for another, and that is the widest of several such stretches. But to count as hyperbolic it has to be larger in size than ε₂ in both, and no such range is 0.05 eV wide. Within that stretch it comes nearest at 5.44 eV, where ε is −1.1 + 8.6i across c and 0.85 + 6.2i along c."]}, "run_times": {"this_property": ["r²SCAN single point with independent-particle optics (10 atoms, 384 k-points, 192-point k-mesh for the optics, 149 bands, k·p interpolation between the k-points): 2.0 min on 4 vCPUs (Intel Xeon)."]}}